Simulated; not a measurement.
{"formula": "W3Mn3C", "space_group": "Fd-3m", "property": "shifts of the vibrations at Γ with pressure", "method": {"name": "harmonic modes at Γ, from force constants by displacements in r²SCAN, in cells with 2% less and more volume, with the shape and atoms relaxed, in the same magnetic order", "program": "The DFT code, with our own scripts for the modes and their slopes", "known_error": "In our only test on a metal, Sb, the slope was nearly twice the measured one, while in 14 insulators without moments, half of 62 measured slopes, all under 10 cm⁻¹ per GPa, were met within 0.4."}, "notes": ["A Grüneisen parameter is −d ln ν/d ln V, and a slope is that times the frequency over the bulk modulus, both at zero pressure and 0 K.", "In our tests, two codes' Grüneisen parameters differed by up to 0.15 for lines above 170 cm⁻¹, and mostly by up to 0.4 for those from 90 to 150, and none under 90 was compared. For a line near 90 cm⁻¹ that pressure softens fast, they were −5.9 and −4.4.", "In our tests on 20 non-magnetic metals in r²SCAN, 1.5 times the k-points along each axis changed the highest line's Grüneisen parameter by 3% or less in 18, and by 10 and 14% in the other two.", "The k-points can move a metal's low modes far: in our tests a denser mesh raised one by half in one metal, and made a large imaginary one real in another.", "The values leave out spin–orbit coupling.", "The remaining notes are on the crystal's structure and ground state.", "r²SCAN can give a metal moments that are too large, or that the real one lacks, and can choose the wrong order."], "caution": "Some of these results are doubtful; see the notes after them.", "structure": {"origin_choice": 2, "cell": {"a": 11.264}, "sites": [["W", "48f", 0.4353, 0.125, 0.125], ["Mn", "16c", 0, 0, 0], ["Mn", "32e", 0.2079, 0.2079, 0.2079], ["C", "16d", 0.5, 0.5, 0.5]], "relaxed_in": "r²SCAN", "starting_structure": "a calculated one from the Materials Project"}, "values": {"highest_mode_slope_cm-1_per_GPa": 4.2, "highest_mode_gruneisen_parameter": 1.22, "least_gruneisen_parameter_of_modes_from_50_cm-1": 0.2, "modes": [{"frequency_cm-1": 96, "symmetry": "Eu", "allowed_in": "neither Raman nor infrared", "gruneisen_parameter": 1.1, "slope_cm-1_per_GPa": 0.5, "kinetic_energy_and_motion": "W 97%"}, {"frequency_cm-1": 108, "symmetry": "T2u", "allowed_in": "neither Raman nor infrared", "gruneisen_parameter": 1.8, "slope_cm-1_per_GPa": 0.9, "kinetic_energy_and_motion": "W 93%"}, {"frequency_cm-1": 114, "symmetry": "T2g", "allowed_in": "Raman", "gruneisen_parameter": 2.4, "slope_cm-1_per_GPa": 1.3, "kinetic_energy_and_motion": "W 88%"}, {"frequency_cm-1": 114, "symmetry": "T1u", "allowed_in": "infrared", "gruneisen_parameter": 0.8, "slope_cm-1_per_GPa": 0.4, "kinetic_energy_and_motion": "W 95%"}, {"frequency_cm-1": 115, "symmetry": "T1g", "allowed_in": "neither Raman nor infrared", "gruneisen_parameter": 1.3, "slope_cm-1_per_GPa": 0.7, "kinetic_energy_and_motion": "W 93%"}, {"frequency_cm-1": 118, "symmetry": "T2g", "allowed_in": "Raman", "gruneisen_parameter": 1.4, "slope_cm-1_per_GPa": 0.8, "kinetic_energy_and_motion": "W 100%"}, {"frequency_cm-1": 122, "symmetry": "Eg", "allowed_in": "Raman", "gruneisen_parameter": 1.1, "slope_cm-1_per_GPa": 0.7, "kinetic_energy_and_motion": "W 98%"}, {"frequency_cm-1": 125, "symmetry": "A2u", "allowed_in": "neither Raman nor infrared", "gruneisen_parameter": 0.2, "slope_cm-1_per_GPa": 0.1, "kinetic_energy_and_motion": "W 98%"}, {"frequency_cm-1": 135, "symmetry": "T1u", "allowed_in": "infrared", "gruneisen_parameter": 0.9, "slope_cm-1_per_GPa": 0.6, "kinetic_energy_and_motion": "W 87%"}, {"frequency_cm-1": 142, "symmetry": "T1g", "allowed_in": "neither Raman nor infrared", "gruneisen_parameter": 2.5, "slope_cm-1_per_GPa": 1.7, "kinetic_energy_and_motion": "W 99%"}, {"frequency_cm-1": 146, "symmetry": "A1g", "allowed_in": "Raman", "gruneisen_parameter": 0.8, "slope_cm-1_per_GPa": 0.6, "kinetic_energy_and_motion": "W 100%"}, {"frequency_cm-1": 150, "symmetry": "T2u", "allowed_in": "neither Raman nor infrared", "gruneisen_parameter": 1.5, "slope_cm-1_per_GPa": 1.1, "kinetic_energy_and_motion": "W 59%, Mn 39%"}, {"frequency_cm-1": 164, "symmetry": "T2u", "allowed_in": "neither Raman nor infrared", "gruneisen_parameter": 1.6, "slope_cm-1_per_GPa": 1.3, "kinetic_energy_and_motion": "Mn 59%, W 40%"}, {"frequency_cm-1": 169, "symmetry": "T1u", "allowed_in": "infrared", "gruneisen_parameter": 1.9, "slope_cm-1_per_GPa": 1.6, "kinetic_energy_and_motion": "Mn 72%, W 28%"}, {"frequency_cm-1": 190, "symmetry": "Eu", "allowed_in": "neither Raman nor infrared", "gruneisen_parameter": 1.98, "slope_cm-1_per_GPa": 1.8, "kinetic_energy_and_motion": "Mn 100%"}, {"frequency_cm-1": 200, "symmetry": "T2g", "allowed_in": "Raman", "gruneisen_parameter": 1.72, "slope_cm-1_per_GPa": 1.7, "kinetic_energy_and_motion": "W 99%"}, {"frequency_cm-1": 214, "symmetry": "T1u", "allowed_in": "infrared", "gruneisen_parameter": 1.54, "slope_cm-1_per_GPa": 1.6, "kinetic_energy_and_motion": "Mn 97%"}, {"frequency_cm-1": 221, "symmetry": "T2g", "allowed_in": "Raman", "gruneisen_parameter": 1.47, "slope_cm-1_per_GPa": 1.6, "kinetic_energy_and_motion": "Mn 91%"}, {"frequency_cm-1": 226, "symmetry": "T1g", "allowed_in": "neither Raman nor infrared", "gruneisen_parameter": 1.42, "slope_cm-1_per_GPa": 1.6, "kinetic_energy_and_motion": "Mn 91%"}, {"frequency_cm-1": 247, "symmetry": "Eg", "allowed_in": "Raman", "gruneisen_parameter": 1.95, "slope_cm-1_per_GPa": 2.3, "kinetic_energy_and_motion": "Mn 98%"}, {"frequency_cm-1": 251, "symmetry": "A2u", "allowed_in": "neither Raman nor infrared", "gruneisen_parameter": 0.51, "slope_cm-1_per_GPa": 0.6, "kinetic_energy_and_motion": "Mn 99%"}, {"frequency_cm-1": 255, "symmetry": "T1u", "allowed_in": "infrared", "gruneisen_parameter": 1.31, "slope_cm-1_per_GPa": 1.6, "kinetic_energy_and_motion": "Mn 95%"}, {"frequency_cm-1": 261, "symmetry": "T2u", "allowed_in": "neither Raman nor infrared", "gruneisen_parameter": 1.7, "slope_cm-1_per_GPa": 2.1, "kinetic_energy_and_motion": "Mn 96%"}, {"frequency_cm-1": 270, "symmetry": "T2g", "allowed_in": "Raman", "gruneisen_parameter": 1.59, "slope_cm-1_per_GPa": 2.1, "kinetic_energy_and_motion": "Mn 97%"}, {"frequency_cm-1": 286, "symmetry": "Eu", "allowed_in": "neither Raman nor infrared", "gruneisen_parameter": 1.76, "slope_cm-1_per_GPa": 2.4, "kinetic_energy_and_motion": "Mn 98%"}, {"frequency_cm-1": 288, "symmetry": "A1g", "allowed_in": "Raman", "gruneisen_parameter": 1.72, "slope_cm-1_per_GPa": 2.4, "kinetic_energy_and_motion": "Mn 100%"}, {"frequency_cm-1": 307, "symmetry": "A2u", "allowed_in": "neither Raman nor infrared", "gruneisen_parameter": 1.45, "slope_cm-1_per_GPa": 2.1, "kinetic_energy_and_motion": "Mn 100%"}, {"frequency_cm-1": 317, "symmetry": "T1u", "allowed_in": "infrared", "gruneisen_parameter": 1.28, "slope_cm-1_per_GPa": 2.0, "kinetic_energy_and_motion": "Mn 100%"}, {"frequency_cm-1": 622, "symmetry": "T1u", "allowed_in": "infrared", "gruneisen_parameter": 1.34, "slope_cm-1_per_GPa": 4.0, "kinetic_energy_and_motion": "C 95%; stretches W–C"}, {"frequency_cm-1": 644, "symmetry": "T2u", "allowed_in": "neither Raman nor infrared", "gruneisen_parameter": 1.49, "slope_cm-1_per_GPa": 4.6, "kinetic_energy_and_motion": "C 95%; stretches W–C"}, {"frequency_cm-1": 681, "symmetry": "A2u", "allowed_in": "neither Raman nor infrared", "gruneisen_parameter": 1.1, "slope_cm-1_per_GPa": 3.6, "kinetic_energy_and_motion": "C 99%; stretches W–C"}, {"frequency_cm-1": 699, "symmetry": "T1u", "allowed_in": "infrared", "gruneisen_parameter": 1.28, "slope_cm-1_per_GPa": 4.3, "kinetic_energy_and_motion": "C 99%; stretches W–C"}, {"frequency_cm-1": 709, "symmetry": "Eu", "allowed_in": "neither Raman nor infrared", "gruneisen_parameter": 1.22, "slope_cm-1_per_GPa": 4.2, "kinetic_energy_and_motion": "C 99%; stretches W–C"}], "bulk_modulus_GPa": 207}, "ground_state": {"method": "r²SCAN", "program": "dft", "energy_above_hull_meV_per_atom": 68, "magnetic_order": "ferrimagnetic"}, "notes_on_the_results": {"notes": ["If it's really a metal, free electrons largely hide the infrared lines.", "A separate calculation of its harmonic spectrum, by frozen waves, found no imaginary mode at its own wavevectors."]}, "run_times": {"this_property": ["r²SCAN relaxation in a fixed cell, 3 runs (28 atoms, 7×7×7 k-mesh, spin-polarised): from 54 s to 62 s (both of those: 4 steps) on 16 vCPUs (AMD EPYC), summing to 3.0 min.", "r²SCAN finite-difference Γ-point phonons with their ground state, 3 runs (28 atoms, 7×7×7 k-mesh, spin-polarised): 18 to 39 min each on 16 vCPUs, summing to 92 min.", "Together these used 25 vCPU-hours."]}}